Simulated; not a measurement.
{"property": "capture of carriers at a defect's level", "host": "α-quartz SiO₂", "formula": "SiO2", "space_group": "P3_221", "defect": "P on a site of O", "symbol": "P_O", "level": "(+5/+4)", "series": ["Capture at the levels of P_O in α-quartz SiO₂", "Capture at the (+5/+4) level of P_O in α-quartz SiO₂, alone and with a neighbouring defect", "Capture at the (+5/+4) level of defects on a site of O in α-quartz SiO₂", "Capture at the (+5/+4) level of P on an anion's site, in several hosts"], "method": "Every value is calculated by DFT, and not measured, in our plane-wave PAW DFT code. Each is under its method's name: the screened hybrid HSE06; DD-r²SCAN, which is r²SCAN with a share of 1/ε∞ = 0.417 of unscreened exact exchange; the middle-range hybrid HISS; or plain r²SCAN, whose gap is too narrow. The cell has 144 sites, on r²SCAN's lattice, with one mean-value k-point and smooth cutoffs centred on 510 eV (HSE06 and HISS) and 540 eV (DD-r²SCAN and r²SCAN). Each charge's start came from a search of many sites, shapes and spins in r²SCAN and HSE06. HSE06 relaxed those starts. To find two states that a downhill path joins, one charge's structure is then given the other charge and relaxed. Each method relaxed both states at those spins, and followed each along the line through the minima, with closed shells kept unpolarised. Lower electronic states were searched for at both minima's structures, and not at the other points. The points take a looser SCF tolerance than the default, which moved a test's energy by under 0.2 meV. Where the carrier leaves its orbital on the defect, the difference of the two curves is extended as a straight line. Levels have Kumagai and Oba's correction (Phys. Rev. B 89, 195205), and count from that method's own band edges. The ions beyond the cell are added, as a second vibration that a point charge displaces, to the relaxation energies, Huang–Rhys factors, light, barriers and cross-sections. Cross-sections follow Alkauskas, Yan and Van de Walle (Phys. Rev. B 90, 075202), on each method's anharmonic curves. All take HSE06's electron–phonon coupling with the bands within 26 meV of the edge, uncorrected for the cell's charge, and a point charge's Sommerfeld factor at HSE06's harmonic mean mass. That analysis is by our own code. There is no spin–orbit coupling, dispersion term, vibrational entropy or narrowing of the gap by vibrations.", "lab_check": {"result": "This kind missed most of the marks that were set before it was compared with measurements. Only its levels passed. The figures are HSE06's, mostly for Si, Ge and GaN, and no gate oxide or silicon nitride was checked.", "levels": "Passed in HSE06 and DD-r²SCAN, and missed in the other two. 55 of 57 were found, and missed by 0.13 eV on average (10% of the gap), and by up to 0.67. DD-r²SCAN's missed by 0.13, HISS's by 0.18 and r²SCAN's by 0.28. Differences within a host missed by 0.14 eV, which is 90% of their mean size, though those over 0.2 eV had the right sign in 93% of pairs. The only three in oxides (Ga₂O₃ and ZnO) were all about 0.4 eV too shallow (34 to 71% of their depth). HSE06's gaps of GaN and AlN are 8% too narrow, and the other hybrids' 5 to 16% too wide. Oxides' gaps may be further off.", "relaxation_energies": "Missed. 20 were too large by 0.17 eV on average (53% of the measured mean), as an offset and not a factor, and the other hybrids' were larger still. In GaN about 0.07 eV of that comes from how the measured ones are defined. Changes within a host were good to 28%, and those over 0.1 eV had the right sign in 96% of pairs. Ten phonon energies were 37% too low, largely as they leave out the ions beyond the cell.", "light": "Missed. All 16 energies were too low, by 0.45 eV on average (17%; DD-r²SCAN's missed by 12% and HISS's by 11%) and by up to 1.3 in ZnO, though changes over 0.2 eV within a host all had the right sign. Ten widths in GaN were within 11% on average, but their order was unreliable.", "cross_sections": "Missed badly. 30 of 44 got a value. The 16 that release under three times their relaxation energy were off by a median factor of 10, and by up to 10⁵. The other 14 were off by a median factor of about 6,000, and by up to 10¹⁰ or more, nearly all too low, as were all 7 at attractive centres.", "barriers": "Missed. The cross-sections' own had a value for only 11, which missed by 0.02 eV on average, or as much as their size. Of the 16 classical barriers on the curves, 8 were under 0.1 eV, and the rest were 0.12 to 2.3 eV. So a high barrier or a small cross-section here doesn't show that the real capture is slow."}, "known_error": "A random sample, of 69 levels of 25 defects, was repeated in HSE06 in a cell about twice as large, at one k-point. In gaps over 2 eV the levels moved by 0.3% of the gap on average, the relaxation energies by 1.5% of their mean and the barriers by 5% of theirs. In narrower gaps those were 1.3%, 7% and 27%, the last mostly in a few cases. Cross-sections typically moved under twofold, but at worst by over 10⁵ (in Ge). By the later, fuller set of those repeats, about one in nine distances between the minima, and one in seven Huang–Rhys factors, moved by 10% or more. Searching 26 crossings in all coordinates changed their barriers by about 20% of their mean, and lowered 5 by over 0.1 eV. In a small cell, VASP's HSE06 repeated 172 sums of the two relaxation energies to 0.3% of their mean in the wider gaps, and to 0.5% in the narrower. In one more it ended in another electronic state, and was 55% higher. A barrier that rests on an extended curve is rough. Searching 47 defects again, with three times the random moves, found a state that was over 0.1 eV lower at 5 of their 154 stable charges (3%), all in oxides.", "definitions": "Q is the mass-weighted distance along the straight line from the higher charge's minimum (x = 0) to the lower's (x = 1). A charge's relaxation energy is its energy at the other's structure above its own minimum. Its phonon energy is from the cell's curvature along Q about that minimum, and its Huang–Rhys factor counts the phonons in its relaxation. A barrier on the curves is the least classical energy at which the two states meet, with the carrier at its band's edge. Tunnelling or a crossing off the line can make a real activation energy far lower, and a repulsive centre's field adds to it. Marcus's is (released − λ)²/4λ, for the mean relaxation energy λ, where the two are within twofold. A capture is inverted if it releases more than the final charge's relaxation energy. Light's energies are vertical ones, between the level and that band's edge. They're given where they lie in the gap and both charges keep the carrier on the defect, and don't show that it glows. A width is at half height, for a Gaussian. It takes one vibration along the line for all those in the cell, and so is narrower than they would give wherever soft and stiff ones both take part. A cross-section is for direct capture by many phonons alone, into one final structure, and is the coefficient over √(3kT/m), with the density-of-states mass. It leaves out capture through excited or hydrogen-like states, other vibrations, Auger capture and light, so a real one can be far larger. The carrier is taken to be in its band, though many oxides trap holes by themselves. A host's atom between the sites, with an empty site beside it, has sometimes just swung aside by about 1 Å, with its bonds whole. A small v is a vacancy.", "notes_with_values_in_HSE06_unless_they_name_another_method": ["Some of these results are doubtful; see the notes after them."], "band_gap_eV": {"HSE06": 7.82, "DD-r²SCAN": 10.58, "HISS": 8.97, "r²SCAN": 6.61}, "level_above_valence_band_eV": {"HSE06": 1.32, "DD-r²SCAN": 2.72, "HISS": 1.92, "r²SCAN": 0.08}, "distance_between_the_minima_u½Å": {"HSE06": 5.71, "DD-r²SCAN": 6.18, "HISS": 6.0, "r²SCAN": 5.6}, "longest_move_of_an_atom_Å": {"HSE06": 0.63, "DD-r²SCAN": 0.64, "HISS": 0.64, "r²SCAN": 0.61}, "part_of_each_relaxation_energy_from_ions_beyond_the_cell_eV": 0.33, "states": [{"charge": 5, "net_spin_μB": 0, "structure_in_HSE06": "One Si lies between the sites, with 4 O at 1.58 to 1.80 Å. One Si lies between the sites, with 4 O at 1.57 to 1.75 Å and 1 Si at 2.60 Å. One P lies between the sites, with 3 O at 1.52 to 1.86 Å. A 4-fold site of Si is empty, 1.44 Å from the Si, 4.44 Å from the Si and 2.94 Å from the P. A 4-fold site of Si is empty, 4.48 Å from the Si, 2.37 Å from the Si and 2.19 Å from the P. A 2-fold site of O is empty, 3.05 Å from the Si, 3.56 Å from the Si and 1.67 Å from the P.", "relaxation_energy_eV": {"HSE06": 1.77, "DD-r²SCAN": 1.9, "HISS": 1.88, "r²SCAN": 1.62}, "phonon_energy_meV": {"HSE06": 40, "DD-r²SCAN": 41, "HISS": 41, "r²SCAN": 36}, "Huang_Rhys_factor": {"HSE06": 39.0, "DD-r²SCAN": 41.0, "HISS": 40.0, "r²SCAN": 38.0}}, {"charge": 4, "net_spin_μB": 1, "structure_in_HSE06": "One Si lies between the sites, with 4 O at 1.57 to 1.80 Å. One Si lies between the sites, with 4 O at 1.56 to 1.74 Å and 1 Si at 2.60 Å. One P lies between the sites, with 2 O at 1.56 to 1.88 Å. A 4-fold site of Si is empty, 1.48 Å from the Si, 4.43 Å from the Si and 2.70 Å from the P. A 4-fold site of Si is empty, 4.53 Å from the Si, 2.36 Å from the Si and 1.81 Å from the P. A 2-fold site of O is empty, 3.09 Å from the Si, 3.55 Å from the Si and 1.36 Å from the P.", "relaxation_energy_eV": {"HSE06": 2.95, "DD-r²SCAN": 3.28, "HISS": 3.23, "r²SCAN": 2.82}, "phonon_energy_meV": {"HSE06": 23, "DD-r²SCAN": 23, "HISS": 23, "r²SCAN": 23}, "Huang_Rhys_factor": {"HSE06": 120.0, "DD-r²SCAN": 130.0, "HISS": 130.0, "r²SCAN": 110.0}}], "electron_capture": {"reaction": "P_O(+5) + e⁻ → P_O(+4)", "centre": "attractive", "energy_released_eV": {"HSE06": 6.5, "DD-r²SCAN": 7.86, "HISS": 7.05, "r²SCAN": 6.53}, "barrier_rests_on_an_extended_curve_in": "HSE06, DD-r²SCAN, HISS and r²SCAN", "barrier_on_the_curves_eV": {"HSE06": "over 2.5", "DD-r²SCAN": "over 2.5", "HISS": "over 2.5", "r²SCAN": "over 2.5"}, "Marcus's_barrier_eV": {"HSE06": 1.81, "DD-r²SCAN": "over 2.5", "HISS": 1.99, "r²SCAN": 2.09}, "emitted_light_eV": {"HSE06": 3.55, "DD-r²SCAN": 4.57, "HISS": 3.83, "r²SCAN": 3.71}, "its_width_at_0_K_eV": {"HSE06": 0.67, "DD-r²SCAN": 0.67, "HISS": 0.68, "r²SCAN": 0.67}, "absorbed_light_that_frees_the_carrier_eV": {"DD-r²SCAN": 9.76, "HISS": 8.93}, "doubts_on_the_cross_section": "An attractive centre often captures much faster through its hydrogen-like states.", "direct_multiphonon_cross_section_at_300_K_cm²": {"HSE06": "under 1e-24", "DD-r²SCAN": "under 1e-24", "HISS": "under 1e-24", "r²SCAN": "under 1e-24"}, "in_HSE06": {"coupling_eV_per_u½Å": 0.016, "coupling_taken_at": "P_O(+4)", "Sommerfeld_factor_at_300_K": 130.0}}, "hole_capture": {"reaction": "P_O(+4) + h⁺ → P_O(+5)", "centre": "repulsive", "energy_released_eV": {"HSE06": 1.32, "DD-r²SCAN": 2.72, "HISS": 1.92, "r²SCAN": 0.08}, "barrier_on_the_curves_eV": {"HSE06": 0.06, "HISS": 0.0}, "Marcus's_barrier_eV": {"HSE06": 0.11, "DD-r²SCAN": 0.0, "HISS": 0.04, "r²SCAN": 0.52}, "emitted_light_eV": {"DD-r²SCAN": 0.82}, "its_width_at_0_K_eV": {"DD-r²SCAN": 0.53}, "absorbed_light_that_frees_the_carrier_eV": {"HSE06": 4.27, "DD-r²SCAN": 6.01, "HISS": 5.14, "r²SCAN": 2.9}, "no_cross_section": "No usable electron–phonon coupling was obtained."}, "agreement_between_methods": {"the_level_lies": {"in the gap's lower half": "HSE06, DD-r²SCAN, HISS and r²SCAN"}, "the_lower_barrier_on_the_curves_is": {"the hole's": "HSE06, DD-r²SCAN, HISS and r²SCAN"}, "the_electron's_capture_is": {"inverted": "HSE06, DD-r²SCAN, HISS and r²SCAN"}, "the_hole's_capture_is": {"not inverted": "HSE06 and r²SCAN", "inverted": "DD-r²SCAN and HISS"}, "range_of_λ_among_the_hybrids_as_percent_of_its_mean": 9}, "atoms_in_HSE06": {"orbital_that_takes_the_carrier": "By Löwdin's projections at x = 0.5 and one k-point, which can make like atoms differ, it has 74% on P1 (mostly p), 11% on O1 (mostly p) and 8% on O11 (mostly p), and 1% on the half of the atoms that is furthest from the defect.", "bonds_and_near_distances_that_change_most_Å_from_+5_to_+4": ["O11–P1 1.858 → 2.975", "Si4–O11 1.756 → 1.628", "O11–Si3 1.697 → 1.584", "O10–P1 1.817 → 1.882", "Si5–O1 1.717 → 1.660", "P1–O1 1.515 → 1.563"], "columns": "atom | place at x = 0, in Å from the defect's middle | move to x = 1, in Å | moments at x = 0 and 1, in μB | Bader charges likewise", "nearest_atoms": ["Si1 | -2.42 -1.91 -0.90 | 0.00 0.01 0.02 | 0.00 0.00 | 3.31 3.31", "P1 | 0.00 1.94 -0.79 | -0.27 -0.31 0.27 | 0.00 0.71 | 2.29 1.57", "Si2 | 2.23 -0.44 1.89 | 0.05 -0.02 0.00 | 0.00 0.00 | 3.33 3.33", "O1 | -1.32 1.93 -1.54 | -0.27 -0.21 0.19 | 0.00 0.11 | -1.59 -1.61", "O2 | -1.42 -1.49 -2.02 | 0.03 0.02 0.06 | 0.00 0.00 | -1.65 -1.65", "O3 | -2.55 -0.77 0.18 | -0.02 0.00 0.03 | 0.00 0.00 | -1.65 -1.65", "O4 | 2.91 -0.34 0.47 | 0.03 0.02 -0.01 | 0.00 0.00 | -1.67 -1.67", "O5 | 1.10 -1.55 1.92 | 0.08 -0.05 0.00 | 0.00 0.00 | -1.66 -1.66", "O6 | 1.64 0.95 2.43 | 0.04 -0.04 0.03 | 0.00 0.00 | -1.66 -1.66", "O7 | -3.90 -2.60 -1.52 | 0.00 0.03 0.01 | 0.00 0.00 | -1.69 -1.69", "O8 | -2.24 -3.50 -0.22 | -0.02 0.01 0.02 | 0.00 0.00 | -1.69 -1.69", "O9 | 3.52 -0.84 3.08 | 0.05 -0.03 0.00 | 0.00 0.00 | -1.69 -1.69", "O10 | 0.06 3.56 0.03 | -0.05 -0.13 -0.10 | 0.00 0.03 | -1.62 -1.62", "O11 | 1.16 2.93 -1.86 | 0.32 0.42 -0.35 | 0.00 0.02 | -1.60 -1.67", "Si3 | 1.25 4.33 -0.91 | -0.03 -0.05 -0.04 | 0.00 0.01 | 3.33 3.34", "Si4 | 2.33 1.96 -2.73 | 0.04 0.15 -0.04 | 0.00 0.02 | 3.34 3.35", "Si5 | -2.59 2.22 -2.65 | -0.02 -0.03 0.07 | 0.00 0.01 | 3.35 3.35"]}, "curves_in_HSE06": {"columns": "x | Q in u½Å | the cell's energy in eV above its own minimum, of P_O(+5) | of P_O(+4). Brackets mark a point that the curve leaves out, as one charge's electrons are changing their state there or before it, and a dash one that wasn't obtained.", "points": ["-0.43 | -2.47 | 2.696 | –", "-0.36 | -2.04 | 1.476 | –", "-0.26 | -1.50 | 0.631 | –", "-0.20 | -1.17 | 0.332 | (3.707)", "0.00 | 0.00 | 0.000 | 2.619", "0.17 | 0.95 | 0.106 | 1.799", "0.33 | 1.90 | 0.332 | 1.091", "0.50 | 2.86 | 0.599 | 0.576", "0.67 | 3.81 | 0.876 | 0.242", "0.83 | 4.76 | 1.153 | 0.058", "1.00 | 5.71 | 1.439 | 0.000", "1.26 | 7.18 | 1.948 | 0.134", "1.54 | 8.80 | 2.715 | 0.615", "1.80 | 10.31 | 3.723 | 1.426", "2.06 | 11.79 | 5.074 | 2.622"]}, "host_crystal": {"primitive_cell_Å": ["4.9192 0.0000 0.0000", "-2.4596 4.2602 0.0000", "0.0000 0.0000 5.4160"], "supercell_matrix": [[-2, 1, 0], [-2, -3, 0], [2, 1, 2]], "nearest_image_Å": 13, "means_over_directions_in_r²SCAN": {"optical_permittivity": 2.4, "static_permittivity": 4.5, "mean_longitudinal_optical_phonon_meV": 124}, "masses_of_one_band_and_valley_in_HSE06": {"electron": {"density_of_states": 0.49, "harmonic_mean": 0.49}, "hole": {"density_of_states": 4.2, "harmonic_mean": 3.0}}}, "notes_on_the_results": {"notes_with_values_in_HSE06_unless_they_name_another_method": ["In P_O(+5), P has left its site.", "In P_O(+4), P has left its site.", "When the lowest P_O(+4) was given a hole, it relaxed to a state 0.28 eV above the lowest P_O(+5).", "In HSE06, DD-r²SCAN, HISS and r²SCAN the charge correction of P_O(+5) is large or fits poorly, so the level is less sure.", "In HSE06, DD-r²SCAN, HISS and r²SCAN the charge correction of P_O(+4) is large or fits poorly, so the level is less sure.", "In HSE06, DD-r²SCAN, HISS and r²SCAN an atom moves by over 0.6 Å, so one straight vibration describes the change only roughly.", "A level that involves a strongly relaxed state can depend on the cell. "]}, "run_times": ["HSE06 relaxation and search for lower electronic states in our DFT code, 4 runs (144 atoms): 16 to 24 s each on one H200.", "HSE06 in our DFT code: both charges' relaxations, the points of both curves, and the searches for lower electronic states (144 atoms): 128 s on one H200.", "HSE06 relaxation of the perfect supercell, and band edges in the primitive cell, in our DFT code (144 atoms): 15 s on one H200.", "HSE06 electron–phonon couplings with the band edges in our DFT code (144 atoms): 97 s on one H200.", "DD-r²SCAN in our DFT code: both charges' relaxations, the points of both curves, and the searches for lower electronic states (144 atoms): 211 s on one H200.", "DD-r²SCAN relaxation of the perfect supercell, and band edges in the primitive cell, in our DFT code (144 atoms): 14 s on one H200.", "HISS in our DFT code: both charges' relaxations, the points of both curves, and the searches for lower electronic states (144 atoms): 214 s on one H200.", "HISS relaxation of the perfect supercell, and band edges in the primitive cell, in our DFT code (144 atoms): 24 s on one H200.", "r²SCAN in our DFT code: both charges' relaxations, the points of both curves, and the searches for lower electronic states (144 atoms): 419 s on 32 vCPUs (AMD EPYC).", "r²SCAN relaxation of the perfect supercell, and band edges in the primitive cell, in our DFT code (144 atoms): 10 s on 32 vCPUs (AMD EPYC)."]}